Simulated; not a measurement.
{"formula": "Y2Ag2Se3S", "space_group": "Cm", "property": "lattice thermal conductivity", "of": {"temperature_K": 600}, "method": {"name": "the phonons' Boltzmann equation with three-phonon, four-phonon and isotope scattering, and wave-like tunnelling between branches, on forces from r²SCAN", "program": "The DFT code, phono3py 4.13 and FourPhonon 1.3, with our own scripts for the force constants", "known_error": "In our tests near 300 K, some in PBEsol, crystals that were too anharmonic for this method or had imaginary modes came out at 0.3 to 4 times the measured value."}, "notes": ["Se and S are ordered here on sites with like surroundings, over which a real sample may mix them at random. The conductivity is the ordered model's. Scattering by disorder is left out, so the disordered alloy's may be several times lower, above all where it mixes unlike masses.", "Wavevectors q are in the reciprocal axes of the conventional cell.", "The remaining notes are on the crystal's structure and ground state.", "r²SCAN puts Cu's and Ag's filled d levels too high, so such a compound's gap is typically 0.6 to 1.1 eV too narrow, and can close."], "caution": "Some of these results are doubtful; see the notes after them.", "structure": {"cell": {"a": 9.388, "b": 9.634, "c": 4.229, "beta": 90.67}, "sites": [["Ag", "4b", 0, 0.249, 0], ["Y", "2a", 0.2373, 0, 0.7561], ["Y", "2a", 0.7524, 0, 0.2], ["Se", "2a", 0.4467, 0, 0.2575], ["Se", "4b", 0.248, 0.2977, 0.7051], ["S", "2a", 0.0462, 0, 0.2429]], "relaxed_in": "r²SCAN", "starting_structure": "a calculated one from the Open Quantum Materials Database"}, "values": {"conductivity_W_per_m_K": null}, "ground_state": {"method": "r²SCAN", "program": "dft", "energy_above_hull_meV_per_atom": 11, "magnetic_order": "none"}, "notes_on_the_results": {"notes": ["The conductivity isn't settled, since in displacements as large as thermal motion's at 600 K the cubic forces are 32.5% of the harmonic ones, and we trust force constants of the lattice at rest only up to 30%. The fitted force constants give no imaginary phonon.", "Its phonons' widths are on average 9.3% of their frequencies, where we trust this perturbation theory only up to 8%. The solution itself came to 0.81 W/(m K), as a mean over directions. That and the figures below may be far off, and count as no values. In our tests, crystals that were too anharmonic mostly came out at 0.4 to 0.9 times their measured conductivities, but CuI at 4 times. The force constants were fitted to the forces in 178 randomly displaced supercells, with Born charges found by perturbation theory with r²SCAN.", "By direction, the solution came to 0.85 W/(m K) along a, 0.85 along b and 0.75 along c.", "The heat capacity is 1.72 MJ/(m³ K). In displacements as large as classical thermal motion's, the cubic forces are 33% of the harmonic ones. The strongest bonds set that figure, which says little of a loosely held atom. Over all the modes, most of which carry little heat, the phonons' widths are on average 9.3% of their frequencies. Four-phonon collisions make 23% of the scattering of those that carry the heat.", "Half of the heat is carried by phonons below 30 cm⁻¹, and nine tenths below 126, in a spectrum that reaches 299. Half is carried by free paths of over 9.9 nm, in modes that hold 0.56% of the heat capacity. Half is carried by phonons that are faster than 1.9 km/s, and half by those that live longer than 5.1 ps. These medians follow whichever modes still carry the heat, so more scattering can raise them.", "By frequency, in steps of 20 cm⁻¹ from zero, the shares of the heat are 28, 32, 12, 6, 5, 6, 3, 2 and 1%, with 5% above 180. By branch, counted from the lowest at each wavevector, the first 6 carry 25, 24, 16, 6, 1 and 1%, and the other 18 together 26%.", "These are the 8 modes with the largest shares of the heat on this mesh of 1,274 wavevectors, each with its number of equivalent wavevectors, its frequency, speed and lifetime, and their joint share: branch 3 at q = (0, 0, 1/13), ×2, 23 cm⁻¹, 3.6 km/s, 19 ps, 3.2%; branch 2 at q = (1/7, 0, 0), ×2, 11 cm⁻¹, 2.1 km/s, 64 ps, 3.0%; branch 2 at q = (0, 1/7, 0), ×2, 11 cm⁻¹, 2.2 km/s, 58 ps, 2.8%; branch 1 at q = (0, 0, 1/13), ×2, 13 cm⁻¹, 2.1 km/s, 44 ps, 2.6%; branch 2 at q = (0, 0, 1/13), ×2, 14 cm⁻¹, 2.2 km/s, 40 ps, 2.5%; branch 1 at q = (1/7, 0, 0), ×2, 10 cm⁻¹, 2.0 km/s, 60 ps, 2.4%; branch 1 at q = (1/7, 1/7, 0), ×4, 16 cm⁻¹, 2.1 km/s, 29 ps, 2.3%; branch 1 at q = (0, 1/7, 0), ×2, 10 cm⁻¹, 2.0 km/s, 60 ps, 2.3%. The modes nearest Γ also stand for the longer waves that the mesh misses, so their shares, and those of the lowest frequencies, depend on the mesh. The four-phonon rates are sampled at random, so the lifetime and share of a mode that is scattered mostly that way can be far off.", "It would be 22% higher without four-phonon scattering, the same with one isotope of each element, and the same by relaxation times, which treat every collision as resisting the flow. Tunnelling between modes gives 32% of it, or 0.26 W/(m K), which is left out of the shares of the heat above. Our own correction for the longest sound waves, which phono3py's mesh samples poorly, gives 10% of the conductivity. In grains of 100 nm, whose walls scatter every phonon, it is 0.70 W/(m K), or 86% as much. That includes 0.26 W/(m K) of tunnelling, which was calculated again with the walls' scattering added to the modes' widths. Of the heat in those grains, tunnelling aside, half is carried below 39 cm⁻¹ and nine tenths below 139, and the lowest three branches carry 57%. With tunnelling, the conductivity within such a grain is 0.73 W/(m K) along a, 0.74 along b and 0.63 along c. Tunnelling isn't calculated again for the mean values without four-phonon scattering and with one isotope of each element, but is held at 0.26 W/(m K).", "By the fitted force constants, the lowest optical mode at Γ is 36 cm⁻¹, moving the atoms mostly along c, with 90% of its kinetic energy on Ag; and the lowest mode of the waves that double the cell, at q = (0, 0, 1/2), is 33 cm⁻¹, moving the atoms mostly along c, with 93% of its kinetic energy on Ag. Under 40 cm⁻¹ the fit can be off by tens of cm⁻¹, and can hide a weak instability. A mode can be low because its atoms are heavy, so these shares needn't show which atom is held most loosely.", "At 600 K its phonons are strongly damped. Heat then also shifts their frequencies, which is left out, and can change the value by a third or more.", "A separate calculation of its harmonic spectrum, by frozen waves, found no imaginary mode at its own wavevectors."]}, "run_times": {"this_property": ["Drawing of randomly displaced supercells: 1 s on 4 vCPUs (AMD EPYC).", "r²SCAN single point, 92 runs: from 9 s (32 atoms, 12 k-points) to 28 s (40 atoms, 3×3×3 k-mesh) on 16 vCPUs (AMD EPYC), summing to 19 min.", "r²SCAN single point, 90 runs: from 14 s (24 atoms, 2×2×2 k-mesh) to 47 s (24 atoms, 16 k-points) on 4 vCPUs (AMD EPYC), summing to 36 min.", "r²SCAN DFPT permittivity and Born charges with their ground state (8 atoms, 135 k-points, further k-points of its own for the field's response): 36 s on 16 vCPUs (AMD EPYC).", "phono3py and FourPhonon, phonon Boltzmann transport with three-phonon scattering and randomly sampled four-phonon processes, after a fit of force constants to given forces (8 atoms, 1,274 three-phonon q-points): 4.7 min on 16 vCPUs (AMD EPYC).", "Together these used 8.9 vCPU-hours."]}}